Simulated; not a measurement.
{"material": "YPt₂ on BAs(001)", "family": "metallic compounds on III–V and II–VI semiconductors", "design": {"semiconductor": "BAs", "face": "(001)", "contact": "YPt2"}, "name": "YPt₂ on BAs(001)", "semiconductor": "BAs", "semiconductor_face": "(001)", "contact": "YPt2", "contact_structure": "relaxed from COD 2310882", "contact_space_group": "Fd-3m", "spin": "none, so any magnetic order is left out", "terminating_element": null, "segregated_element": null, "method": "Periodic cells of alternating semiconductor and contact, each with two interfaces and its own orientation of the contact, which takes the strain. The learned potential PET-MAD chose each cell's endings and arrangement. Our DFT code then relaxed all but the semiconductor's middle in r²SCAN (PAW, 480 eV). A barrier joins r²SCAN's Fermi level to the bulk's HSE06 band edges through the electrostatic potential in that middle, with spin–orbit coupling in the valence edge. It and the interface energy are means of the cell's two interfaces. The interface energy is against the bulk semiconductor and the strained contact, whose strain energy is the learned potential's, at the chemical potentials given, which are in the middle of any range that is left free, and against the pure element for any added atoms. That with no reservoir has each cell at the potentials that favour it least, of those that the two crystals allow. A relaxation has settled once its forces are under 0.12 eV/Å and the next step promises under 0.03 eV, or once they are under 0.35 eV/Å and two steps have gained under 0.03 eV.", "check_against_measurements": {"summary": "This method failed its comparison with measurements on such contacts. Against 47 published barriers of cleanly laid contacts on III–V crystals, nearly all pure metals and two on an antimony-covered face, it was 0.30 eV off (root mean square), and 0.19 eV too low on average. The difference between two contacts on one crystal was 0.22 eV off, which is worse than the 0.17 eV of predicting none, though the difference between two semiconductors under one metal did beat that. These compounds, the ordered alloys and interface energies are unchecked. So these values are this method's, and aren't known to be a real contact's.", "properties": {}}, "notes": ["with one cell, the barrier is that of the arrangement found, and another search could give a different one", "arsenic's chemical potential is against its layers as r²SCAN relaxed them, which lie much further apart than in grey arsenic", "every interface is clean and at 0 K; the search lets the outer 3 to 4 Å of each crystal mix, which for a reactive metal can take up most or all of the contact, as that may be only 11 Å thick", "the search is short and can miss the lowest arrangement, and the barriers have no image lowering or band bending", "the k-mesh is shifted to leave out the zone's centre, so states at a band's very edge aren't sampled; a negative barrier means that the Fermi level lies in the band, and its size is rough", "VASP supplied the band edges' small steps from the k-mesh to the true extrema, and the spin–orbit shift"], "caution": "Some of these results are doubtful; see the notes after them.", "electron_barrier_eV": 1.13, "hole_barrier_eV": 0.63, "hse06_band_gap_eV": 1.76, "interface_energy_J_per_m2": 0.54, "interface_energy_with_no_reservoir_J_per_m2": 0.75, "values_are": "means over the cells", "cells_without_a_result": 0, "barrier_standard_error_eV": 0.14, "barrier_standard_error_is": "from the 0.14 eV by which such a contact's cells usually scatter", "chemical_potentials_against_the_elements_eV": {"B": -0.1, "As": -0.1, "Y": -1.78, "Pt": -0.89}, "cells": [{"contact_face": "(100)", "contact_strains_percent": [-1.0, -1.0], "area_angstrom2": 57.3, "formula": "As51B45Pt27Y14", "electron_barrier_eV": 1.13, "hole_barrier_eV": 0.63, "interface_energy_J_per_m2": 0.54, "k_mesh": [4, 4, 1], "largest_force_eV_per_angstrom": 0.046, "relaxation_settled": true, "thickest_mixed_layer_angstrom": 1.0, "contact_atoms": 41, "contact_atoms_over_3.6_angstrom_from_the_semiconductors": 25, "structure_from_the_learned_potential": {"lattice_angstrom": [[3.384, 6.769, 0.0], [-6.769, 3.384, 0.0], [0.747, -2.407, 37.828]], "species": ["Pt", "Pt", "Pt", "Pt", "Y", "Y", "Pt", "Pt", "Pt", "Pt", "Y", "As", "As", "As", "As", "As", "B", "B", "B", "B", "B", "As", "As", "As", "As", "As", "B", "B", "B", "B", "B", "As", "As", "As", "As", "As", "B", "B", "B", "B", "B", "As", "As", "As", "As", "As", "B", "B", "B", "B", "B", "As", "As", "As", "As", "As", "B", "B", "B", "B", "B", "As", "As", "As", "As", "As", "B", "B", "B", "B", "B", "As", "As", "As", "As", "As", "B", "B", "B", "B", "B", "As", "As", "As", "As", "As", "B", "B", "B", "B", "B", "As", "As", "As", "As", "As", "B", "B", "B", "B", "B", "As", "As", "As", "As", "As", "Y", "Pt", "Pt", "Y", "Pt", "As", "Y", "Pt", "Pt", "Pt", "Pt", "Y", "Y", "Pt", "Pt", "Pt", "Pt", "Y", "Y", "Pt", "Pt", "Pt", "Pt", "Y", "Y", "Pt", "Pt", "Pt", "Pt", "Y", "Y"], "cartesian_positions_angstrom": [[-1.173, 5.594, -13.404], [-2.091, 8.115, -13.443], [-0.461, 3.061, -13.104], [-6.262, 3.872, -13.156], [-4.945, 5.842, -11.427], [-1.705, 1.085, -11.336], [-2.259, 4.192, -11.348], [0.397, 5.057, -11.319], [-4.43, 2.741, -11.344], [-3.648, 8.706, -11.316], [-1.628, 6.82, -10.534], [-3.405, 1.838, -9.031], [-3.351, 5.063, -9.005], [0.014, 2.094, -8.986], [0.076, 4.68, -8.921], [-3.482, 8.401, -8.941], [-1.712, 8.46, -7.826], [-1.693, 1.766, -7.803], [-5.08, 5.095, -7.785], [-1.679, 5.05, -7.786], [1.692, 5.012, -7.709], [1.675, 6.785, -6.63], [-1.666, 6.77, -6.608], [-5.113, 3.388, -6.609], [-1.707, 3.393, -6.535], [-5.034, 6.743, -6.511], [0.006, 6.784, -5.4], [-3.412, 3.39, -5.385], [-3.348, 6.757, -5.365], [-6.785, 3.392, -5.405], [0.002, 3.377, -5.365], [-3.389, 1.696, -4.192], [-3.381, 5.072, -4.179], [-3.38, 8.467, -4.195], [-0.004, 1.685, -4.184], [0.004, 5.086, -4.193], [1.692, 5.077, -2.992], [-1.692, 1.692, -2.992], [-1.692, 5.077, -2.992], [-1.692, 8.461, -2.992], [-5.077, 5.077, -2.992], [1.692, 6.769, -1.795], [-1.692, 3.384, -1.795], [-1.692, 6.769, -1.795], [-5.077, 3.384, -1.795], [1.692, 3.384, -1.795], [-3.384, 6.769, -0.598], [-6.769, 3.384, -0.598], [0.0, 3.384, -0.598], [0.0, 6.769, -0.598], [-3.384, 3.384, -0.598], [-3.384, 8.461, 0.598], [0.0, 1.692, 0.598], [0.0, 5.077, 0.598], [-3.384, 1.692, 0.598], [-3.384, 5.077, 0.598], [-1.692, 5.077, 1.795], [-1.692, 8.461, 1.795], [-5.077, 5.077, 1.795], [1.692, 5.077, 1.795], [-1.692, 1.692, 1.795], [-1.692, 6.769, 2.992], [-5.077, 3.384, 2.992], [-5.077, 6.769, 2.992], [1.692, 6.769, 2.992], [-1.692, 3.384, 2.992], [-0.001, 3.383, 4.189], [-0.002, 6.769, 4.188], [-3.385, 3.385, 4.188], [-3.385, 6.766, 4.188], [-3.384, 10.15, 4.188], [-0.001, 5.079, 5.383], [-3.384, 1.695, 5.382], [-3.385, 5.076, 5.386], [-3.385, 8.457, 5.384], [0.001, 1.688, 5.384], [1.689, 5.078, 6.578], [-1.692, 1.683, 6.578], [-1.692, 8.461, 6.577], [-5.077, 5.08, 6.583], [-1.693, 5.07, 6.582], [-1.688, 6.768, 7.772], [-1.683, 3.368, 7.776], [-5.081, 3.386, 7.775], [1.679, 3.394, 7.778], [1.693, 6.765, 7.781], [-3.389, 6.806, 8.945], [-3.379, 3.353, 8.952], [0.002, 6.721, 8.978], [-0.001, 0.028, 8.981], [-0.007, 3.379, 9.004], [-3.373, 5.087, 10.063], [-0.006, 8.396, 10.153], [-3.389, 8.514, 10.162], [-0.002, 1.708, 10.229], [-0.01, 5.041, 10.232], [-4.998, 5.091, 11.326], [-1.704, 8.422, 11.358], [-1.768, 5.109, 11.357], [1.719, 5.078, 11.404], [-1.726, 1.666, 11.424], [-4.716, 3.361, 12.493], [-2.206, 3.437, 12.508], [-4.669, 6.76, 12.53], [-1.932, 6.764, 12.608], [1.497, 6.714, 12.673], [-0.091, 1.93, 13.969], [-4.97, 3.466, 14.919], [-2.198, 3.626, 14.999], [-0.144, 7.629, 14.93], [2.546, 6.048, 15.033], [0.371, 4.653, 15.109], [-3.723, 6.312, 15.29], [-2.306, 8.279, 16.827], [-1.324, 5.712, 16.759], [-0.381, 3.205, 17.004], [-6.376, 4.054, 17.105], [1.615, 5.433, 17.755], [-3.445, 3.511, 17.649], [-0.535, 7.399, 18.758], [-5.612, 5.78, 18.985], [-1.4, 1.617, 18.904], [-3.042, 6.423, 18.702], [-2.58, 9.553, 19.79], [-0.938, 4.459, 19.755], [1.22, 6.59, 20.72], [-3.888, 4.895, 20.791], [-3.215, 2.29, 20.778], [-4.524, 7.499, 20.701], [-0.069, 1.91, 21.727], [-1.745, 7.001, 21.712], [-2.126, 3.965, 22.539], [-3.852, 9.144, 22.724], [0.4, 4.832, 22.526], [-4.705, 3.285, 22.824], [-4.28, 6.169, 23.799], [0.784, 7.826, 23.85]]}, "structure_relaxed_in_r2scan": {"lattice_angstrom": [[3.384, 6.769, 0.0], [-6.769, 3.384, 0.0], [0.803, -2.407, 37.829]], "species": ["Pt", "Pt", "Pt", "Pt", "Y", "Y", "Pt", "Pt", "Pt", "Pt", "Y", "As", "As", "As", "As", "As", "B", "B", "B", "B", "B", "As", "As", "As", "As", "As", "B", "B", "B", "B", "B", "As", "As", "As", "As", "As", "B", "B", "B", "B", "B", "As", "As", "As", "As", "As", "B", "B", "B", "B", "B", "As", "As", "As", "As", "As", "B", "B", "B", "B", "B", "As", "As", "As", "As", "As", "B", "B", "B", "B", "B", "As", "As", "As", "As", "As", "B", "B", "B", "B", "B", "As", "As", "As", "As", "As", "B", "B", "B", "B", "B", "As", "As", "As", "As", "As", "B", "B", "B", "B", "B", "As", "As", "As", "As", "As", "Y", "Pt", "Pt", "Y", "Pt", "As", "Y", "Pt", "Pt", "Pt", "Pt", "Y", "Y", "Pt", "Pt", "Pt", "Pt", "Y", "Y", "Pt", "Pt", "Pt", "Pt", "Y", "Y", "Pt", "Pt", "Pt", "Pt", "Y", "Y"], "cartesian_positions_angstrom": [[-1.167, 5.604, -13.435], [-2.118, 8.113, -13.427], [-0.522, 3.058, -13.07], [-6.304, 3.872, -13.158], [-4.93, 5.898, -11.549], [-1.654, 1.11, -11.262], [-2.269, 4.19, -11.303], [0.352, 5.052, -11.329], [-4.498, 2.863, -11.29], [-3.675, 8.754, -11.32], [-1.624, 6.881, -10.602], [-3.419, 1.812, -9.027], [-3.346, 5.131, -9.023], [0.031, 2.082, -8.969], [0.071, 4.685, -8.912], [-3.485, 8.443, -8.943], [-1.719, 8.452, -7.823], [-1.7, 1.758, -7.814], [-5.063, 5.099, -7.797], [-1.674, 5.049, -7.795], [1.687, 5.016, -7.706], [1.68, 6.786, -6.618], [-1.669, 6.765, -6.591], [-5.102, 3.392, -6.615], [-1.714, 3.392, -6.548], [-5.035, 6.743, -6.514], [0.008, 6.778, -5.391], [-3.41, 3.385, -5.383], [-3.35, 6.755, -5.359], [-6.782, 3.392, -5.405], [0.002, 3.373, -5.367], [-3.39, 1.693, -4.187], [-3.383, 5.071, -4.176], [-3.38, 8.466, -4.193], [-0.005, 1.686, -4.183], [0.006, 5.08, -4.19], [1.692, 5.077, -2.992], [-1.692, 1.692, -2.992], [-1.692, 5.077, -2.992], [-1.692, 8.461, -2.992], [-5.077, 5.077, -2.992], [1.692, 6.769, -1.795], [-1.692, 3.384, -1.795], [-1.692, 6.769, -1.795], [-5.077, 3.384, -1.795], [1.692, 3.384, -1.795], [-3.384, 6.769, -0.598], [-6.769, 3.384, -0.598], [0.0, 3.384, -0.598], [0.0, 6.769, -0.598], [-3.384, 3.384, -0.598], [-3.384, 8.461, 0.598], [0.0, 1.692, 0.598], [0.0, 5.077, 0.598], [-3.384, 1.692, 0.598], [-3.384, 5.077, 0.598], [-1.692, 5.077, 1.795], [-1.692, 8.461, 1.795], [-5.077, 5.077, 1.795], [1.692, 5.077, 1.795], [-1.692, 1.692, 1.795], [-1.692, 6.769, 2.992], [-5.077, 3.384, 2.992], [-5.077, 6.769, 2.992], [1.692, 6.769, 2.992], [-1.692, 3.384, 2.992], [-0.001, 3.384, 4.188], [-0.002, 6.77, 4.186], [-3.386, 3.385, 4.186], [-3.384, 6.766, 4.186], [-3.384, 10.15, 4.186], [-0.005, 5.079, 5.382], [-3.385, 1.694, 5.381], [-3.389, 5.075, 5.384], [-3.387, 8.456, 5.38], [-0.002, 1.688, 5.381], [1.688, 5.079, 6.572], [-1.693, 1.685, 6.575], [-1.694, 8.46, 6.573], [-5.082, 5.081, 6.579], [-1.697, 5.07, 6.58], [-1.694, 6.766, 7.769], [-1.688, 3.369, 7.773], [-5.087, 3.384, 7.766], [1.676, 3.397, 7.773], [1.686, 6.763, 7.775], [-3.395, 6.805, 8.947], [-3.388, 3.354, 8.942], [-0.005, 6.725, 8.975], [-0.007, 0.025, 8.972], [-0.007, 3.382, 8.996], [-3.384, 5.081, 10.063], [-0.013, 8.403, 10.144], [-3.399, 8.513, 10.166], [-0.0, 1.703, 10.209], [-0.015, 5.048, 10.231], [-5.0, 5.081, 11.329], [-1.708, 8.431, 11.354], [-1.781, 5.1, 11.354], [1.71, 5.086, 11.435], [-1.722, 1.67, 11.401], [-4.7, 3.356, 12.498], [-2.176, 3.418, 12.499], [-4.697, 6.737, 12.536], [-1.973, 6.766, 12.58], [1.489, 6.762, 12.663], [-0.099, 1.928, 14.111], [-4.967, 3.427, 14.933], [-2.231, 3.665, 14.996], [-0.196, 7.594, 14.895], [2.575, 5.976, 15.068], [0.327, 4.727, 15.08], [-3.792, 6.345, 15.362], [-2.306, 8.264, 16.861], [-1.342, 5.691, 16.778], [-0.287, 3.197, 16.934], [-6.347, 4.049, 17.129], [1.613, 5.47, 17.76], [-3.415, 3.489, 17.604], [-0.542, 7.391, 18.776], [-5.609, 5.797, 18.991], [-1.408, 1.678, 18.847], [-3.027, 6.373, 18.733], [-2.549, 9.561, 19.802], [-0.951, 4.463, 19.772], [1.299, 6.621, 20.683], [-3.914, 4.898, 20.834], [-3.211, 2.295, 20.805], [-4.511, 7.509, 20.696], [-0.041, 1.921, 21.704], [-1.721, 7.011, 21.711], [-2.075, 3.971, 22.536], [-3.773, 9.163, 22.685], [0.418, 4.919, 22.515], [-4.64, 3.318, 22.91], [-4.271, 6.237, 23.818], [0.828, 7.797, 23.889]]}}], "notes_on_the_results": {"notes": ["in cell 1 the two interfaces together are rich in the semiconductor's anions, as the search could choose among a face's endings and add atoms; a real contact with fewer to draw on could have another barrier", "the search could add or remove atoms at the chemical potentials given, as if from a reservoir, and the interface energy includes what that gained; had the two crystals been their only source, with pure elements left over, the same cells would give 0.75 J/m², or less if those elements reacted in turn"]}, "run_times": ["structure search with the learned potential PET-MAD (137 atoms): 1,079 s on 16 vCPUs (AMD EPYC).", "r²SCAN relaxation in our DFT code (137 atoms): 155 s on 16 vCPUs (AMD EPYC).", "r²SCAN single point in our DFT code (137 atoms): 566 s on 16 vCPUs (AMD EPYC)."]}